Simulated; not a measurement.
{"formula": "K3Ag(SO4)2", "space_group": "P-3m1", "property": "band gap", "method": {"name": "HSE06, without phonons or spin–orbit coupling, but for the values that name the coupling", "program": "dft", "known_error": "In our tests on crystals other than halides to which it gave 4 to 6 eV, HSE06 missed 14 measured band gaps by 0.4 eV on average, nearly always too narrow, and 28 edges of absorption by as much, either way."}, "values": {"band_gap_eV": 5.57, "gap_type": "indirect", "valence_top_at": "A", "conduction_bottom_at": "Γ", "least_direct_gap_eV": 5.71, "least_direct_gap_at": "Γ", "band_gap_with_spin_orbit_eV": 5.52}, "structure": {"cell": {"a": 5.709, "c": 7.393}, "sites": [["K", "1a", 0, 0, 0], ["K", "2d", "1/3", "2/3", 0.3297], ["Ag", "1b", 0, 0, 0.5], ["S", "2d", "1/3", "2/3", 0.7803], ["O", "2d", "1/3", "2/3", 0.978], ["O", "6i", 0.192, 0.808, 0.7094]], "relaxed_in": "r²SCAN", "starting_structure": "a calculated one, made by putting other elements into a structure from the Materials Project or the Crystallography Open Database and relaxing it with the learned potential PET-OMat"}, "ground_state": {"method": "r²SCAN", "program": "dft", "energy_above_hull_meV_per_atom": 19, "band_gap_eV": 4.22, "magnetic_order": "none"}, "notes_on_the_results": {"notes": ["The gap with spin–orbit coupling is HSE06's, less the 0.05 eV that the coupling takes from the gap in r²SCAN on this structure."]}, "run_times": {"this_property": ["HSE06 single point with band energies (14 atoms, 36 k-points, bands at 3 k-points): 12 s on 16 vCPUs (AMD EPYC).", "r²SCAN+SOC single point with band energies (14 atoms, 48 k-points, with a search for the band edges over many further k-points): 6 s on 16 vCPUs (AMD EPYC).", "Together these used 4.8 vCPU-minutes.", "Of these, the runs added for a study of the band edges with spin–orbit coupling (methods run: r²SCAN+SOC) used 96 vCPU-seconds.", "A calculation may also rest on runs that weren't added for it."]}}